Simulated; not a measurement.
{"formula": "NaAl(PO4)F", "space_group": "C2/c", "property": "lattice thermal conductivity", "of": {"temperature_K": 300}, "method": {"name": "the phonons' Boltzmann equation with three-phonon, four-phonon and isotope scattering, and wave-like tunnelling between branches, on forces from r²SCAN", "program": "The DFT code, phono3py 4.13 and FourPhonon 1.3, with our own scripts for the force constants", "known_error": "In our test of r²SCAN near 300 K on 44 crystals that are bonded in three dimensions, it lay typically 13% above single crystals' measured values and 50% above polycrystals', and one in ten was off by a factor of 2."}, "notes": ["The conductivity is a mean over directions, for the perfect lattice as it is at 0 K, whether or not that survives to this temperature.", "The force constants were fitted to the forces in 86 randomly displaced supercells, with Born charges found by perturbation theory with r²SCAN.", "The strongest bonds set the cubic forces' share, which says little of a loosely held atom.", "The carriers' medians are weighted by the heat that each mode carries, and that of the free path needn't be the product of the other two. These medians follow whichever modes still carry the heat, so more scattering can raise them.", "Branches are counted from the lowest at each wavevector.", "The phonons' mesh has 490 wavevectors, and a listed mode's share of the heat is that of all its equivalent wavevectors together. The modes nearest Γ also stand for the longer waves that the mesh misses, so their shares, and those of the lowest frequencies, depend on the mesh.", "Tunnelling between branches is in the conductivity, and is left out of the shares of the heat and of the medians.", "Wavevectors q are in the reciprocal axes of the conventional cell.", "The remaining notes are on the crystal's structure and ground state.", "The gap in r²SCAN is typically 20 to 30% too narrow, by our tests."], "values": {"conductivity_W_per_m_K": 5.8, "conductivity_by_axis_W_per_m_K": {"a": 5.6, "b": 5.8, "c": 5.1}, "principal_conductivities_W_per_m_K": [4.7, 5.8, 6.9], "isotopically_pure_conductivity_W_per_m_K": 5.8, "conductivity_in_100_nm_grains_W_per_m_K": 4.6, "conductivity_by_axis_within_one_100_nm_grain_W_per_m_K": {"a": 4.3, "b": 4.7, "c": 4.1}, "frequency_below_which_heat_is_carried_in_100_nm_grains_cm-1": {"50%": 155, "90%": 449}, "percent_of_heat_by_the_lowest_three_branches_in_100_nm_grains": 37, "lattice_thermal_diffusivity_mm2_per_s": 2.2, "isochoric_heat_capacity_MJ_per_m3_K": 2.68, "heat_carriers": {"median_free_path_nm": 8.9, "median_speed_km_per_s": 3.7, "median_lifetime_ps": 2.6, "percent_of_heat_capacity_that_carries_half_the_heat": 1.8}, "frequency_below_which_heat_is_carried_cm-1": {"50%": 133, "90%": 413}, "percent_of_heat_by_frequency_cm-1": {"0 to 50": 19, "50 to 100": 25, "100 to 150": 14, "150 to 200": 13, "200 to 250": 5, "250 to 300": 6, "300 to 350": 5, "350 to 400": 3, "400 to 450": 3, "450 to 500": 4, "over 500": 4}, "percent_of_heat_by_branch": {"1": 19, "2": 18, "3": 13, "4": 6, "5": 8, "6": 3, "7 to 48": 33}, "modes_that_carry_the_most_heat": [{"branch": 1, "at": "q = (0, 1/5, 0)", "equivalent_wavevectors": 2, "frequency_cm-1": 30, "speed_km_per_s": 3.7, "lifetime_ps": 50, "percent_of_heat": 2.6}, {"branch": 3, "at": "q = (0, 0, 1/7)", "equivalent_wavevectors": 2, "frequency_cm-1": 60, "speed_km_per_s": 7.3, "lifetime_ps": 15, "percent_of_heat": 2.6}, {"branch": 2, "at": "q = (0, 1/5, 1/7)", "equivalent_wavevectors": 4, "frequency_cm-1": 58, "speed_km_per_s": 5.0, "lifetime_ps": 17, "percent_of_heat": 2.6}, {"branch": 1, "at": "q = (1/7, 0, 0)", "equivalent_wavevectors": 2, "frequency_cm-1": 35, "speed_km_per_s": 4.2, "lifetime_ps": 38, "percent_of_heat": 2.3}, {"branch": 2, "at": "q = (1/7, 0, 0)", "equivalent_wavevectors": 2, "frequency_cm-1": 41, "speed_km_per_s": 4.9, "lifetime_ps": 27, "percent_of_heat": 2.3}, {"branch": 2, "at": "q = (0, 1/5, 0)", "equivalent_wavevectors": 2, "frequency_cm-1": 42, "speed_km_per_s": 4.8, "lifetime_ps": 25, "percent_of_heat": 2.2}, {"branch": 3, "at": "q = (1/7, 0, −1/7)", "equivalent_wavevectors": 2, "frequency_cm-1": 60, "speed_km_per_s": 6.9, "lifetime_ps": 13, "percent_of_heat": 2.1}, {"branch": 1, "at": "q = (1/7, 0, −1/7)", "equivalent_wavevectors": 2, "frequency_cm-1": 35, "speed_km_per_s": 4.5, "lifetime_ps": 29, "percent_of_heat": 2.1}], "heat_capacity_weighted_anharmonic_linewidth_percent_of_frequency": 2.7, "cubic_forces_at_classical_thermal_displacements_percent_of_harmonic": 13, "four_phonon_percent_of_heat_carrying_phonons_scattering": 13, "tunnelling_percent_of_conductivity": 10}, "structure": {"cell": {"a": 6.414, "b": 8.228, "c": 6.879, "beta": 115.46}, "sites": [["Na", "4e", 0, 0.332, 0.25], ["Al", "4a", 0, 0, 0], ["P", "4e", 0, 0.6828, 0.25], ["O", "8f", 0.0947, 0.2095, 0.6217], ["O", "8f", 0.1916, 0.43, 0.9027], ["F", "4e", 0, 0.07, 0.25]], "relaxed_in": "r²SCAN", "starting_structure": "a measured one from the Crystallography Open Database"}, "ground_state": {"method": "r²SCAN", "program": "dft", "energy_above_hull_meV_per_atom": 0, "magnetic_order": "none"}, "notes_on_the_results": {"notes": ["The direction of the lowest principal value lies 26° from c.", "The conductivity would be 23% higher without four-phonon scattering, and unchanged in the relaxation-time approximation.", "Our own correction for the longest sound waves, which phono3py's mesh samples poorly, gives 12% of the conductivity.", "The grains' walls are taken to scatter every phonon. The conductivity in grains includes 0.60 W/(m K) of tunnelling, which was calculated again with the walls' scattering added to the modes' widths. The values by axis within one grain include tunnelling.", "Tunnelling isn't calculated again for the mean values without four-phonon scattering and with one isotope of each element, but is held at 0.60 W/(m K).", "By the fitted force constants, the lowest optical mode at Γ is 97 cm⁻¹, moving the atoms mostly along c, with 86% of its kinetic energy on Na and 12% on O; and the lowest mode of the waves that double the cell, at q = (1/2, 1/2, 0), is 87 cm⁻¹, moving the atoms mostly along c, with 69% of its kinetic energy on Na and 15% on O. A mode can be low because its atoms are heavy, so these shares needn't show which atom is held most loosely.", "A separate calculation of its harmonic spectrum, by frozen waves, found no imaginary mode at its own wavevectors."]}, "run_times": {"this_property": ["Drawing of randomly displaced supercells: 2 s on 4 vCPUs (Intel Xeon).", "r²SCAN single point, 64 runs: from 6 s (80 atoms, 4 k-points) to 16 s (80 atoms, 2×2×2 k-mesh) on 16 vCPUs (AMD EPYC), summing to 11 min.", "r²SCAN single point, 26 runs: from 11 s (48 atoms, 4 k-points) to 26 s (64 atoms, 6 k-points) on 4 vCPUs (AMD EPYC), summing to 7.6 min.", "r²SCAN DFPT permittivity and Born charges with their ground state (16 atoms, 63 k-points, further k-points of its own for the field's response): 8 s on 16 vCPUs (AMD EPYC).", "phono3py and FourPhonon, phonon Boltzmann transport with three-phonon scattering and randomly sampled four-phonon processes, after a fit of force constants to given forces (16 atoms, 490 three-phonon q-points): 9.7 min on 16 vCPUs (AMD EPYC).", "Together these used 6.0 vCPU-hours."]}}